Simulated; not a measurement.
{"formula": "C10H4O4Pb", "space_group": "P-1", "property": "Bader charges", "method": {"name": "r²SCAN+rVV10, with Bader's analysis of an all-electron density by linearised augmented plane waves (LAPW), on the structure that was relaxed by PAW", "program": "dft", "known_error": "We give no figure for the error by LAPW, which is used since the crystal has a C–C bond under 1.3 Å. How the electrons of a short C–C bond, triple or double, are divided between its two carbons is sensitive to the method and the basis, so those carbons' own charges are less sure than an element's mean."}, "notes": ["Sites are numbered by element in the order of the structure's list, and are given only where an element's atoms differ by 0.05 e or more.", "A Bader charge is not an oxidation state: in a salt it's usually smaller, and in an alloy it also counts how the atoms share the space.", "Our own script averages the atoms' charges, and gives any maximum of the density on a bond between two like atoms of a non-metal or metalloid to those atoms.", "The values leave out spin–orbit coupling.", "The remaining notes are on the crystal's structure and ground state.", "The gap in r²SCAN+rVV10 is typically 20 to 30% too narrow, by our tests."], "values": {"mean_charges_e": {"Pb": 1.47, "H": 0.12, "C": 0.31, "O": -1.25}, "charges_of_unlike_sites_e": {"H1": 0.08, "H2": 0.26, "H3": 0.08, "H4": 0.07, "H5": 0.07, "H6": 0.06, "H7": 0.24, "H8": 0.09, "C1": 1.68, "C2": 0.0, "C3": 0.0, "C4": 1.68, "C5": 0.0, "C6": 0.01, "C7": 0.01, "C8": 0.09, "C9": -0.03, "C10": 1.69, "C11": 0.0, "C12": -0.38, "C13": -0.38, "C14": 1.7, "C15": 0.0, "C16": -0.01, "C17": -0.03, "C18": 0.07, "C19": 0.01, "C20": -0.01, "O1": -1.23, "O2": -1.27, "O3": -1.26, "O4": -1.23, "O5": -1.28, "O6": -1.23, "O7": -1.24, "O8": -1.26}, "mean_basin_volumes_Å3": {"Pb": 23.6, "H": 6.1, "C": 10.3, "O": 15.8}}, "structure": {"cell": {"a": 9.403, "b": 9.969, "c": 10.1, "alpha": 101.47, "beta": 91.79, "gamma": 108.52}, "sites": [["Pb", "2i", 0.0615, 0.4695, 0.1804], ["Pb", "2i", 0.2797, 0.901, 0.0485], ["H", "2i", 0.0004, 0.0392, 0.8233], ["H", "2i", 0.1717, 0.54, 0.5367], ["H", "2i", 0.1947, 0.2649, 0.5186], ["H", "2i", 0.2563, 0.8594, 0.5399], ["H", "2i", 0.2542, 0.3668, 0.9755], ["H", "2i", 0.442, 0.794, 0.2611], ["H", "2i", 0.518, 0.1403, 0.2693], ["H", "2i", 0.492, 0.3869, 0.293], ["C", "2i", 0.0202, 0.2775, 0.7245], ["C", "2i", 0.0632, 0.0453, 0.7354], ["C", "2i", 0.0856, 0.1615, 0.6724], ["C", "2i", 0.0875, 0.8083, 0.7493], ["C", "2i", 0.1222, 0.9358, 0.6857], ["C", "2i", 0.1745, 0.1724, 0.565], ["C", "2i", 0.2099, 0.9448, 0.5773], ["C", "2i", 0.241, 0.0662, 0.5194], ["C", "2i", 0.2539, 0.5545, 0.4652], ["C", "2i", 0.2996, 0.6139, 0.8866], ["C", "2i", 0.3369, 0.3815, 0.903], ["C", "2i", 0.3424, 0.0861, 0.4182], ["C", "2i", 0.3485, 0.5724, 0.386], ["C", "2i", 0.3657, 0.1512, 0.9351], ["C", "2i", 0.3723, 0.5016, 0.8447], ["C", "2i", 0.4071, 0.2776, 0.8689], ["C", "2i", 0.4339, 0.1116, 0.3372], ["C", "2i", 0.4548, 0.5885, 0.2883], ["C", "2i", 0.4784, 0.5184, 0.7509], ["C", "2i", 0.491, 0.7094, 0.2285], ["O", "2i", 0.0457, 0.3845, 0.6677], ["O", "2i", 0.0555, 0.731, 0.1746], ["O", "2i", 0.0696, 0.8266, 0.8754], ["O", "2i", 0.0701, 0.6853, 0.6758], ["O", "2i", 0.1778, 0.579, 0.9441], ["O", "2i", 0.2745, 0.1454, 0.0231], ["O", "2i", 0.3624, 0.7396, 0.8695], ["O", "2i", 0.4232, 0.0509, 0.8979]], "relaxed_in": "r²SCAN+rVV10", "starting_structure": "a measured one from the Crystallography Open Database"}, "ground_state": {"method": "r²SCAN+rVV10", "program": "dft", "energy_above_hull_meV_per_atom": 287, "magnetic_order": "none"}, "run_times": {"this_property": ["r²SCAN+rVV10 all-electron LAPW single point with Bader charges (76 atoms, 48 k-points): 17 min on 16 vCPUs (Intel Xeon)."]}}